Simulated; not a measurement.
{"title": "A matched pair for the selective deposition of HfO₂: Hf(OiPr)₄, with no inhibitor, on oxidised Ru and on SiO₂", "precursor": "Hf(OiPr)₄ [tetraisopropoxohafnium]", "series": ["Selective deposition: Hf(OiPr)₄ [tetraisopropoxohafnium], with no inhibitor, on two surfaces. The first is each member in turn, and the second is amorphous SiO₂ with 4.1 OH per nm²", "Selective deposition: each precursor, with no inhibitor, on two surfaces. The first is a disordered RuO₂ layer on Ru(0001), with 3.8 OH per nm² (a model of ruthenium's native oxide), and the second is amorphous SiO₂ with 4.1 OH per nm²"], "method": "Plane-wave PAW DFT, on periodic slabs. Learned potentials quenched any glass and proposed the poses and paths, and r²SCAN+rVV10 refined the lowest, so it gives the structures, bond lengths and charges. The other functionals' energies are single points on those structures, with hybrids only where the slab has a gap. A lower pose or path may exist, and only a few sorts of first reaction were searched.", "known_errors": "Such calculations failed our test of whether they predict a measured selectivity. A kinetic rule, which we fixed beforehand, turned their energies into a call of growth on one surface, on the other, or with no selectivity. It was right for 22 of 50 published cases (44%), where always saying “no selectivity” is right for 25. Of the 25 selective cases it got 6 and had 3 backwards, and it called 9 of the other 25 selective. Where all the functionals agreed it was right for 19 of 38. On 24 further cases it got 11, as does that same guess. This tests the slabs, the energies and that rule together, and says nothing of any one energy's accuracy. The simpler comparisons of rates that are given here weren't tested themselves, and neither they nor the methods' agreement should be read as a forecast of whether or where a film grows. Each surface is one small, ideal patch, which is taken to stay as it is. A rate is that of the most reactive site that was found, however scarce, so a face with few such sites can seem as reactive as one with many. Steps, grain boundaries, dirt, later reactions, the precursor's decomposition in the gas and the growth of nuclei are left out, so a ratio of first steps' rates isn't a film's selectivity. This method's transition states missed our check against measurements: r²SCAN+rVV10 put 18 of 19, mostly of small molecules on silicon and metals, lower against the gas than experiments do, and was off by 0.38 eV on average (76% of their mean size, or 3.7 decades in a rate at 250 °C), and rev-vdW-DF2 by 0.30 eV (59%). A second check judged r²SCAN+rVV10's mean errors by pass marks that we fixed beforehand. Its measurements are mostly of small molecules, and its desorptions mostly of weakly bound ones, near 200 K. The 55 free-energy barriers to desorption from metals were 22% off, mostly too high, which passes, but is no better than guessing one value for all (rev-vdW-DF2 was 30% off, mostly too low, and misses). Without Au and Ag r²SCAN+rVV10's error is 32%, which would miss. The 31 on bare oxides and graphite were 18% off, which passes (rev-vdW-DF2 was 29% off, and misses). The 20 prefactors of desorption were 1.5 decades off, mostly too high, which only just passes, but is no better than guessing one value for all. The 16 free-energy barriers to a first reaction on metals were 26% off, mostly too low, which misses (rev-vdW-DF2 was 26% off, mostly too low, and misses). The 14 free-energy barriers to a layer's decomposition on metals were 51% off, mostly too high, which misses, and is no better than guessing one value for all (rev-vdW-DF2 was 50% off, and misses). The worst was four times too high, in a perfect layer that left its fragments no free site, and 3 more layers gave no value. The 10 chances that a precursor reacts at a collision were 4.2 decades off, too high in 8, which misses, and is no better than guessing one value for all (rev-vdW-DF2 was 4.0 decades off, too high in 8, and misses). About half of those references are our estimates from the dose that saturates a face, whereas the calculation is for its best site. The 12 chances that H₂ or CH₄ reacts at a collision with a metal were 1.6 decades off, too high in 12, which passes (rev-vdW-DF2 was 1.0 decades off, too high in 10, and passes). The 43 full layers' densities were 27% off, which misses. On metals the outcome was right for 42 of 43 molecules that react on heating, and 18 of 27 that leave whole, which misses. Another 5 of its slowest cases hadn't ended. No rate was checked for a precursor of Mo, Ru or Hf, on a native oxide, or for any precursor on a layer. The SiO₂ slab isn't in its lowest form. The values here count from the slab as it was prepared, unless they say otherwise.", "definitions": "Energies are electronic ones, in eV, with no zero-point term. A binding energy, a top and a reaction energy count from the surface and the molecule apart, and are negative where they lie lower. A reaction's top is its highest saddle, or what stands in for one, and its products may lie higher still. Its barrier is that top above the whole molecule's bound state, as it's given. No barrier was searched between that state and the gas or a path's start, so the desorption barrier is taken as the binding's size. A reaction's values are those of the site where its path was followed, and its product may lie lower at another. A table of the fastest reaction's rates takes each method's own fastest at each temperature. A star marks what is bound to the surface, and ·H a molecule or ligand that has taken up a hydrogen.", "rates": {"about": "Rates are by transition-state theory, from each named method's energies on r²SCAN+rVV10's structures, with a value for each temperature. The spread is the range of the methods' logarithms. rev-vdW-DF2 and optB88-vdW are close kin, so their agreement shows little. Gases are ideal, with their translation, rigid rotation, symmetry number and spin. Calculated vibrations are r²SCAN+rVV10's harmonic ones, of the whole molecule and of the surface's light atoms that it engages. A small imaginary one counts as real, and any under 50 cm⁻¹ is raised to that. Estimated vibrations come from a rule of ours, which turns a gas's rigid motions into soft vibrations and is fitted to calculated ones, so their prefactors are only typical ones. On 919 calculated states, most of them outside that fit, it misses the free energy's thermal part by 12% on average (about 13-fold in a rate at 280 °C), and by far more with bulky ligands, so it's shifted to match a like calculated state where there is one. Every site is taken to cover 0.2 nm², to match the calculated one, to ignore its neighbours and to trap each molecule that strikes it while it's empty. Desorption follows from that by detailed balance. “At once” marks a constant over kT/h, about 10¹³ s⁻¹, where this theory fails and no spread is given. A reaction's rate is how fast an unreacted site is converted for good, if that were its only reaction. A product can fall back until its by-product leaves, or until a further step uses it up, which is assumed to take a second. Only the time that a site spends unreacted is counted, so a rate can exceed that step's. The rate includes the wait for a molecule, so it can't exceed the collisions, and methods that all reach that limit may still differ on the barrier. Tunnelling, other conformers and a weakly bound molecule's free gliding are left out, so the spread isn't the whole error. These are single steps on an ideal face, and not rates of growth.", "celsius": [150, 250, 350], "pressures_Pa": {"precursor": 10}}, "surfaces": {"oxidised Ru": {"is": "a disordered RuO₂ layer on Ru(0001), with 3.8 OH per nm² (a model of ruthenium's native oxide)", "note": "This is one patch of 1.6 nm², whose sites differ from each other and from other patches', and it has many forms of much the same energy. Its thickness and oxygen content were set, and not calculated. In r²SCAN+rVV10 some of its Ru have weak moments, which weren't checked against a measurement.", "work_function_eV": {"r²SCAN+rVV10": 5.54}}, "SiO₂": {"is": "amorphous SiO₂ with 4.1 OH per nm²", "note": "This is one patch of 1.5 nm² of one glass, whose sites differ from each other and from other patches'. It has strained small rings, and hollows about 5 Å deep.", "slab's_band_edges_from_the_vacuum_eV": {"r²SCAN+rVV10": {"highest_filled": -8.15, "lowest_empty": -1.93}, "HSE06-D3(BJ)": {"highest_filled": -9.09, "lowest_empty": -1.75}}}}, "precursor_on_the_clean_surfaces": {"oxidised Ru": {"cell": "1.57 nm², 132 atoms before the gas, 1×1 k-points and 540 eV", "doubts": ["Some of these results are doubtful; see the notes after them."], "whole_molecule": {"held_by": "1 bond between its Hf and the face's O and 2 bonds between its O and the face's Ru", "shortest_distances_Å": {"its Hf to the face's O": 2.17, "its O to the face's Ru": 2.07}, "its_most_stretched_bond": "Hf–O, by 7%", "bader_charge_of_the_bound_molecule_e": 0.33, "binding_energy_eV": {"r²SCAN+rVV10": -3.04, "rev-vdW-DF2": -2.25, "optB88-vdW": -2.76, "spread": "0.79 eV (26%)"}, "vibrations": "calculated", "desorption": {"log10_prefactor_per_second_at_250_C": 22.2, "log10_rate_constant_per_second": {"r²SCAN+rVV10": [-12.7, -6.0, -1.5], "rev-vdW-DF2": [-3.3, 1.6, 4.9], "optB88-vdW": [-9.3, -3.3, 0.8], "spread": [9.4, 7.6, 6.4]}}}, "fastest_reaction_by_r²SCAN+rVV10_at_250_C": {"equation": "O–H* + Hf(OiPr)₄ → O–Hf(OiPr)₃* + iPrOH", "doubts": ["Some of these results are doubtful; see the notes after them."], "sort": "exchange of its OiPr with the face's O–H", "reaction_energy_with_the_by_product_in_the_gas_eV": {"r²SCAN+rVV10": -1.59, "rev-vdW-DF2": -1.23, "optB88-vdW": -1.54, "spread": "0.36 eV (23%)"}, "desorption_barrier_of_the_by_product_eV": {"r²SCAN+rVV10": 1.29, "rev-vdW-DF2": 1.11, "optB88-vdW": 1.28, "spread": "0.18 eV (14%)"}, "vibrations": "calculated", "notes_on_the_results": {"doubts": ["No barrier was found on the path to its product, so its rate is an upper limit."]}}, "other_reactions": [{"equation": "Hf(OiPr)₄ → C₁₂H₂₇HfO₄* + H*, by C–H scission", "doubts": ["Some of these results are doubtful; see the notes after them."], "r²SCAN+rVV10": {"reaction_energy_eV": -3.93}, "notes_on_the_results": {"doubts": ["Its reaction energy is that of a lower form of the product, to which no way was calculated."]}}, {"equation": "Hf(OiPr)₄ → Hf(OiPr)₃* + OiPr*", "doubts": ["Some of these results are doubtful; see the notes after them."], "r²SCAN+rVV10": {"reaction_energy_eV": -2.26}, "notes_on_the_results": {"doubts": ["At 250 °C its product mostly falls back.", "Another proposed path, which might be lower, came to nothing in DFT.", "Its saddle is very loose, or another motion's.", "Its reaction energy is that of a lower form of the product, to which no way was calculated."]}}], "notes_on_the_results": {"doubts": ["The face has rearranged under the bound molecule, in that 1 of its Ru–O bonds parted. The binding includes that, and no barrier to it was searched for.", "In r²SCAN+rVV10 the sizes of the face's moments grow by 4 μB in all under the bound molecule, and the binding includes that change."]}}, "SiO₂": {"cell": "1.45 nm², 101 atoms before the gas, 1×1 k-points and 540 eV", "whole_molecule": {"held_by": "1 bond between its Hf and the face's O and 2 hydrogen bonds between its O and the face's H", "shortest_distances_Å": {"its Hf to the face's O": 2.4, "its O to the face's H": 1.46}, "its_most_stretched_bond": "Hf–O, by 5%", "bader_charge_of_the_bound_molecule_e": 0.12, "binding_energy_eV": {"r²SCAN+rVV10": -1.68, "rev-vdW-DF2": -1.48, "optB88-vdW": -1.9, "HSE06-D3(BJ)": -1.7, "ωB97M-V": -1.64, "spread": "0.42 eV (25%)"}, "vibrations": "calculated", "desorption": {"log10_prefactor_per_second_at_250_C": 21.3, "log10_rate_constant_per_second": {"r²SCAN+rVV10": [1.7, 5.5, 8.0], "rev-vdW-DF2": [4.1, 7.4, 9.6], "optB88-vdW": [-0.9, 3.3, 6.2], "HSE06-D3(BJ)": [1.5, 5.3, 7.8], "ωB97M-V": [2.2, 5.8, 8.3], "spread": [5.0, 4.1, 3.4]}}}, "fastest_reaction_by_r²SCAN+rVV10_at_250_C": {"equation": "O–H* + Hf(OiPr)₄ → O–Hf(OiPr)₃* + iPrOH", "doubts": ["Some of these results are doubtful; see the notes after them."], "sort": "exchange of its OiPr with the face's O–H", "lengths_at_its_top_Å": {"O–H, parting": 1.12, "H–O, forming": 1.31, "Hf–O, forming": 2.34}, "reaction_energy_with_the_by_product_in_the_gas_eV": {"r²SCAN+rVV10": -1.2, "rev-vdW-DF2": -1.12, "optB88-vdW": -1.41, "HSE06-D3(BJ)": -1.34, "ωB97M-V": -1.22, "spread": "0.29 eV (24%)"}, "desorption_barrier_of_the_by_product_eV": {"r²SCAN+rVV10": 0.94, "rev-vdW-DF2": 0.81, "optB88-vdW": 1.0, "HSE06-D3(BJ)": 0.83, "ωB97M-V": 0.94, "spread": "0.19 eV (20%)"}, "vibrations": "calculated", "log10_prefactor_per_second_at_250_C": 12.2, "notes_on_the_results": {"doubts": ["Another proposed path, which might be lower, came to nothing in DFT."]}}}}, "comparison": {"about": "These are calculated steps on ideal slabs, and no forecast of whether or where a film grows, even where the methods agree. A rule that we built on such steps called 22 of 50 published cases of selective deposition rightly (44%), where always saying “no selectivity” gets 25. What follows comes from the same states as the rates above. The precursor's uptake is how often an empty site gains it for at least a second. Where the bound molecule stays that long, every collision is assumed to count, less any that a calculated saddle before that state turns back. Otherwise it's the collisions times the chance of its likeliest reaction that leaves its central atom there. It has a range where a product can fall back or carry that atom off, or where the whole molecule, if it ignored its neighbours, would fill most sites but leaves within a second, as the further step that uses that state up takes a second or no time. Where r²SCAN+rVV10 has a by-product leave within that second, its calculated exit is the further step, and gives no range.", "log10_of_the_precursor's_uptake_on_oxidised Ru_over_that_on_SiO₂": {"r²SCAN+rVV10": [0.0, 0.0, 0.0], "rev-vdW-DF2": [0.0, 0.0, 0.2], "optB88-vdW": [0.0, 0.0, 0.0], "spread": [0.0, 0.0, 0.2]}, "at_250_C": "By r²SCAN+rVV10, on oxidised Ru the precursor binds by 3.0 eV and stays, and is assumed to be taken up at every collision, which is an upper limit, as any barrier on its way in is left out. On oxidised Ru the face has to rearrange to reach its bound state. On SiO₂ the precursor is taken up by reacting (O–H* + Hf(OiPr)₄ → O–Hf(OiPr)₃* + iPrOH), at about 10^4 s⁻¹. Its calculated uptake is within tenfold on the two by all 3 methods. It's over 1 s⁻¹ on both by all 3 methods."}, "run_times": {"about": "Measured hours of all the calculations that this pair draws on, most of which other records share. A card is a GPU.", "programs": ["dft", "dft", "PET-MAD-S 1.6.0", "PET-OMat-S 1.0.0", "dft-python", "simple-dftd3 1.7"], "r²SCAN+rVV10": {"core_hours": 3517.06, "card_hours": 0.22}, "rev-vdW-DF2": {"core_hours": 82.79}, "optB88-vdW": {"core_hours": 57.79}, "HSE06-D3(BJ)": {"core_hours": 0.1, "card_hours": 0.03}, "ωB97M-V": {"core_hours": 0.24, "card_hours": 0.08}, "searches, and other runs": {"core_hours": 858.44, "card_hours": 0.06}}}